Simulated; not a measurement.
{"property": "XPS core-level shifts at a defect", "host": "bulk hexagonal BN", "formula": "BN", "space_group": "P6_3/mmc", "defect": "Al on a site of B next to Be on a site of B", "symbol": "Al_B–Be_B(-1)", "charge": -1, "series": ["Core-level shifts of Al in bulk hexagonal BN", "Core-level shifts of Be in bulk hexagonal BN", "Core-level shifts of the host's atoms around a guest on a site of B next to Be on a site of B in bulk hexagonal BN"], "method": "Every value is calculated by DFT, and not measured, in the plane-wave PAW program VASP 6.6.1. The cell has 168 sites, on the measured lattice (Wyckoff, Crystal Structures, volume 1, 1963), with one mean-value k-point, a cutoff of 410 eV and the PAW files Al_GW, B_GW, Be_GW and N. The start is the lowest state of this charge in an earlier search of many sites, shapes and spins, in r²SCAN and HSE06. Its relaxation is in the meta-GGA r²SCAN, as a closed shell. That state's bonds, charges and core levels are used to choose at most three atoms, within 5.5 Å of the defect. On that structure, r²SCAN, the screened hybrid HSE06 and the GGA PBEsol give each one's binding energy as the difference of two total energies (ΔSCF), without and with a whole core hole. Its electron leaves the cell, the valence electrons relax, and the atoms and the other core electrons are held. The hole has no spin, and there is no spin–orbit coupling. Such an energy holds a constant of the PAW file, so only its shift is given, from a reference in the same supercell. Our own code aligns each cell with the perfect one by its far atoms' core levels, and takes out the potential of a charged defect's images, as Kumagai and Oba's point charges (Phys. Rev. B 89, 195205) in the crystal's calculated static permittivity. Bader charges are from critic2, with the smooth valence density summed in the whole density's basins, so they can differ from all-electron ones. The warm-ups start from neutral atoms' density, which in a charged cell draws a harmless warning from VASP's mixer (BRMIX).", "definitions": "A positive shift is to a higher binding energy. It's that between two peaks of one sample, with one Fermi level, in the limit of few defects. A defect that moves the Fermi level also moves all the peaks together, which isn't counted. A charged defect's own potential is counted, with no screening by free carriers or by a nearby defect of the other sign. The initial-state part is from the Kohn–Sham core level in the ground state, and the screening part is the rest, which is negative where the electrons screen the hole better than at the reference. The final state is the one that an SCF with a closed shell reached, and there are no satellites, widths or intensities. Few atoms lie beside a dilute defect, so a shift doesn't show that its peak could be seen. A small v is a vacancy.", "lab_check": "This method missed its lab check, whose mark was a mean miss of 25%. On 36 shifts of a host's atom with one or two known bonds changed, r²SCAN's mean miss was 0.63 eV, or 56% of the measured shifts' mean size (59% in HSE06 and 52% in PBEsol). Of the 34 that were measured at 0.3 eV or more, it gave 33 the right sign and 1 almost no shift, but it gave the smaller shift of Si–H in silicon the wrong sign. All are lines of O, C, Si, Ge or As, so no metal's line was checked, and none was measured at a lone defect in a bulk crystal. They are of the same bond at a surface, at an interface or in a film, where its strain, screening and charge differ. Our shift was too large in 13 of the 14 where our defect was charged (mostly O–H), and too small in 15 of the 22 where it was neutral. On 6 shifts between two forms of a guest, mostly in heavily doped or implanted samples, r²SCAN's mean miss was 2.55 eV (89%), with every sign right. Most of that miss is from two shifts in SiO₂ between forms of opposite charge, which it made about 2.5 times too large.", "known_error": "In our tests in r²SCAN, a cell about twice as large moved 35 shifts at 16 charged defects by a mean 0.02 eV (1.5% of their mean size) and at most 0.08, and 12 shifts at 6 neutral ones by a mean 0.04 eV (6%) and at most 0.15, at a deep defect in silicon. A cutoff of 600 eV with harder PAW files for the light elements moved 20 shifts by a mean 0.01 eV (0.7%). Like atoms' core levels in the perfect cells differ by up to 0.04 eV, and mostly by under 0.01, so a shift of under 0.1 eV means little. Searching 61 defects again, with three times the random moves, found a lower state at 7 of their 183 stable charges (4%).", "notes": ["In our tests on a few gas molecules, the frozen core of this PAW file for Al put two Al 2p shifts a mean 0.15 eV (12%) off all-electron ΔSCF's in PySCF.", "For Be 1s, r²SCAN's initial-state shifts are rough, and so are its screening parts. The whole shifts aren't affected."], "lines": [{"line": "Al 2p", "atom": "Al2", "which": "the defect's own Al", "neighbours_in_r²SCAN": "4 N at 1.75 to 2.01 Å", "Bader_charge_in_r²SCAN_e": 2.4, "against": "the line of Al_B(0) in the same crystal", "shift_eV": {"r²SCAN": -0.66, "HSE06": -0.67, "PBEsol": -0.65}, "agreement_between_methods": "The three methods agree on the sign. They span 0.02 eV, or 3% of their mean size.", "parts_in_r²SCAN_eV": {"initial_state": -0.62, "screening": -0.04}, "alignment_and_images_included_in_r²SCAN_eV": -0.67, "reference_sites_in_r²SCAN": [{"neighbours": "4 N at 1.75 to 2.09 Å", "Bader_charge_e": 2.4}]}, {"line": "Be 1s", "atom": "Be3", "which": "the defect's own Be", "neighbours_in_r²SCAN": "3 N at 1.55 to 1.62 Å", "Bader_charge_in_r²SCAN_e": 1.67, "against": "the line of Be_B(-1) in the same crystal", "shift_eV": {"r²SCAN": 1.04, "HSE06": 1.07, "PBEsol": 1.01}, "agreement_between_methods": "The three methods agree on the sign. They span 0.06 eV, or 6% of their mean size.", "alignment_and_images_included_in_r²SCAN_eV": 0.09, "reference_sites_in_r²SCAN": [{"neighbours": "3 N at 1.55 Å", "Bader_charge_e": 1.66}]}, {"line": "N 1s", "atom": "N1", "which": "part of the defect itself, on no site of N's own or sharing one", "neighbours_in_r²SCAN": "2 B at 1.44 to 1.67 Å, 1 Be at 1.62 Å and 1 Al at 1.77 Å", "Bader_charge_in_r²SCAN_e": -2.3, "against": "the line of N in the perfect crystal", "shift_eV": {"r²SCAN": -1.92, "HSE06": -1.9, "PBEsol": -1.81}, "agreement_between_methods": "The three methods agree on the sign. They span 0.11 eV, or 6% of their mean size.", "parts_in_r²SCAN_eV": {"initial_state": -1.87, "screening": -0.05}, "alignment_and_images_included_in_r²SCAN_eV": -0.59, "reference_sites_in_r²SCAN": [{"neighbours": "3 B at 1.45 Å", "Bader_charge_e": -2.22}]}], "structure_in_r²SCAN": {"shape": "One N lies between the sites, with 2 B at 1.44 to 1.67 Å, 1 Be at 1.62 Å and 1 Al at 1.77 Å. One Al lies 0.95 Å from a 3-fold site of B, with 4 N at 1.75 to 2.01 Å. One Be lies 0.44 Å from a 3-fold site of B, with 3 N at 1.55 to 1.62 Å. A 3-fold site of N is empty, 1.09 Å from the N, 1.82 Å from the Al and 1.56 Å from the Be.", "largest_force_eV_per_Å": 0.03, "triplet_above_the_closed_shell_at_this_structure_and_k_point_eV": 4.96, "nearest_and_most_shifted_atoms": {"columns": "atom, x, y and z (Å from the defect's middle), Bader charge (e), and initial-state shift (eV; Al 2p, B 1s, Be 1s and N 1s) from its own site in the perfect crystal, or for one of the defect's own atoms from its reference", "rows": ["N1 -0.105 -0.532 0.454 -2.30 -1.87", "Al2 1.348 0.468 0.336 +2.40 -0.62", "B4 -0.004 -1.822 -0.180 +2.23 -0.59", "N5 -2.548 -0.348 -0.610 -2.25 -2.32", "N6 -1.194 1.976 -0.402 -2.26 -2.17", "B7 -0.050 -0.420 2.117 +2.23 -0.12", "N8 1.288 2.063 -0.382 -2.26 -1.95", "N9 2.671 -0.368 -0.451 -2.26 -1.77", "N10 1.308 0.394 2.349 -2.29 +0.02", "N11 -1.240 -2.492 -0.521 -2.22 -0.95", "N12 1.292 -2.474 -0.428 -2.22 -0.68", "B13 -3.733 0.407 -0.631 +2.22 -1.27", "B14 -2.510 -1.752 -0.580 +2.22 -1.23", "B15 -2.445 2.618 -0.560 +2.21 -1.21", "N16 0.014 -1.824 2.655 -2.22 -1.08", "B17 0.022 2.708 -0.493 +2.22 -1.57"]}, "references": {"Al_B(0)": "One Al lies 0.96 Å from a 3-fold site of B, with 4 N at 1.75 to 2.09 Å.", "Be_B(-1)": "One Be lies on a 3-fold site of B, with 3 N at 1.55 Å."}, "primitive_cell_Å": ["2.5040 0.0000 0.0000", "-1.2520 2.1685 0.0000", "0.0000 0.0000 6.6610"], "supercell_matrix": [[-2, 3, -1], [-2, 3, 1], [5, 3, -1]], "nearest_image_Å": 12.8}, "run_times": ["r²SCAN relaxation in VASP, with core levels and a triplet's single point, 3 runs (168 atoms): 323 to 542 s each on 16 vCPUs (AMD EPYC, Intel Xeon).", "r²SCAN relaxation of the perfect cell in VASP, with core levels (168 atoms): 107 s on 16 vCPUs (AMD EPYC).", "r²SCAN single point in VASP, and its Bader charges in critic2, 4 runs (168 atoms): 111 to 279 s each on 16 vCPUs (AMD EPYC, Intel Xeon).", "r²SCAN single points without a core hole and with each, in VASP, from a semilocal warm-up, 4 runs (168 atoms): 161 to 498 s each on 16 vCPUs (AMD EPYC).", "HSE06 single point without a core hole, in VASP, from a semilocal warm-up, 4 runs (168 atoms): 378 to 569 s each on 16 vCPUs (AMD EPYC, Intel Xeon).", "HSE06 single point with a core hole, in VASP, from a semilocal warm-up, 6 runs (168 atoms): 363 to 651 s each on 16 vCPUs (AMD EPYC, Intel Xeon).", "PBEsol single points without a core hole and with each, in VASP, from a semilocal warm-up, 4 runs (168 atoms): 113 to 290 s each on 16 vCPUs (AMD EPYC, Intel Xeon).", "PBEsol single point without a core hole, in VASP, from a semilocal warm-up (168 atoms): 57 s on 16 vCPUs (AMD EPYC)."]}